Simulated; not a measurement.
{"step": "a step that breaks Si201–N278, Si205–N245 and H293–H294 and forms H160–Si201, N177–Si217, Si205–H293, Si213–H294 and Si217–N278, which the search gave in place of the N vacancy + H₂ → 2 H on its cations, in a cell of charge +1", "site": "a vacancy of N", "place": "5.0 Å into the amorphous Si₃N₄ from interface 1, the metal face, (0001), of Al₀.₂₅Ga₀.₇₅N under Si₃N₄", "stack": "Si₃N₄ on the polar faces of Al₀.₂₅Ga₀.₇₅N", "model": "The clean cell has 292 atoms and is 11.5 × 11.5 Å in the plane. It repeats 12 Å of Al₀.₂₅Ga₀.₇₅N and 11 Å of amorphous Si₃N₄, with no vacuum. In the plane the Al₀.₂₅Ga₀.₇₅N has r²SCAN's lattice constant of GaN (a = 3.184 Å). About a quarter of each plane's cations are Al, at random, but its band edges are an ordered alloy's. The film is one small network of about 3.0 g/cm³, which stands in for the glass. 10% of its atoms are H, which its band edges and permittivity leave out. Interface 1 has ten Ga–N and three Al–N bonds to the film. Interface 2 has seven N–Si bonds to the film, with three threefold N atoms left unbonded to it. Both faces' bonding was chosen by counting electrons, to fill every bond and to offset the crystal's polarisation. In r²SCAN the highest filled level, which lies mostly on N in the film, is 0.5 eV over the channel's valence edge. The cell has one twofold N atom, five fourfold N atoms and one fivefold Si atom. The cell has the bonds of a model of Si₃N₄ on the polar faces of GaN. That is one of 48 networks that were annealed by switching bonds under a model of springs, with 21 H atoms on chosen sorts of site. The learned potential PET-MAD relaxed the lowest, and r²SCAN chose among eight for a low energy, a clean gap, a small field in the channel and a usual density. The cell was aged until 47 anneals and pushes with PET-MAD proposed nothing that r²SCAN put 0.01 eV lower. r²SCAN then relaxed its atoms and its period. A real interface has many local structures, and this is only one.", "method": "Plane-wave PAW DFT in our DFT code, with waves that fade out about a cutoff of 510 eV and end at 561, the one k-point (¼, ¼, ¼) and 0.01 eV of Gaussian smearing. A model of springs sketched routes for this step, with its possible partners and the sides from which they meet. PET-MAD and another learned potential followed those, and proposed 3 routes. The meta-GGA r²SCAN took a single point at each one's top, and relaxed the ends of each, with all atoms free in a fixed lattice. It ran a climbing-image nudged elastic band of five inner images on 3 of them, and the one with about the lowest top is given, with a preference for the named bonds and for low ends. The screened hybrid HSE06 then relaxed that route's ends and band again. The values in the double range-separated hybrid HISS are single points on HSE06's structures. A charge's periodic images are removed by this study's own solution of Komsa and Pasquarello's model for layered dielectrics. A band edge is the bulk's in the same functional, lined up by the potential in its layer. Every functional's start, top and end were solved with a search for lower electronic states. This is one step at one site of one model, and another mechanism can be lower. The energies have no vibrations, tunnelling or temperature.", "known_errors": "Against 10 measured activation energies of H₂'s reaction with dangling bonds and of the H's loss, with zero-point terms, HSE06 was 0.35 eV off on average (16% of their size). That missed our marks, but beat predicting no change between like cases. The others' mean misses were: HISS 0.36 eV (17%), r²SCAN 0.39 eV (18%). At the Si and Ge of a channel, its barriers counted from H₂ in the gas were on average 0.33 eV too low (21%), and its energies to free an H atom 0.48 eV too high (18%). Some of the measured barriers count from H₂ dissolved in the oxide, which could move that first error by 0.1 eV (6%) either way. Those are all in Si, SiGe, SiC or SiO₂, and no other material's, passivant's or step's energy was checked. In 162 cases drawn at random, a wider search from another seed found a top over 0.1 eV lower in r²SCAN for 11, by up to 1.05 eV (65% of its barrier). In 124 cases, VASP's r²SCAN barrier on the same structures differed by 0.01 eV on average (0.9%).", "notes": ["The path was begun for the named step, so a more direct one between these ends can be much lower.", "In HSE06 and r²SCAN the step between the relaxed ends differs from its name, as Si201–N278 also breaks, Si205–N245 also breaks, H160–Si201 also forms, N177–Si217 also forms, Si217–N278 also forms and Si217–H293 is parted at both ends.", "In HSE06 and r²SCAN the top is that of the reactants' approach, and H293–H294 breaks between later images, so no rates are given."], "conventions": "The reaction energy is the end's less the start's. Each is this route's own local minimum, with the reactants or the products side by side, and their lowest form can lie well under it. Atoms keep their numbers in the clean stack, but for added ones and the site's own H, which follow those, and z runs across the layers. Each near atom is given in one periodic image, so a bond may cross the cell's edge. An IAO charge is an atom's charge in our DFT code's intrinsic atomic orbitals. This thin cell's gap is wider than the bulk's, so it can hold a carrier on atoms that it would leave in a thick layer.", "bonds_in_HSE06": {"broken": ["Si201–N278", "Si205–N245", "H293–H294"], "formed": ["H160–Si201", "N177–Si217", "Si205–H293", "Si213–H294", "Si217–N278"]}, "barrier_eV": {"HSE06": 0.51, "HISS": 0.59, "r²SCAN": 0.53}, "reverse_barrier_eV": {"HSE06": 3.54, "HISS": 3.99, "r²SCAN": 3.48}, "reaction_energy_eV": {"HSE06": -3.04, "HISS": -3.4, "r²SCAN": -2.96}, "agreement_of_the_functionals": {"spread_of_the_barrier": "0.08 eV, or 16% of HSE06's barrier", "all_give_the_reaction_energy_one_sign": true}, "paths": {"HSE06": {"distance_along_it_angstrom": [0.0, 1.17, 2.19, 3.26, 4.13, 5.25, 6.21], "uncorrected_energy_eV": [0.0, 0.53, -0.24, -0.78, -0.94, -1.53, -3.0], "lengths_angstrom": {"H160–Si201": [2.2, 1.87, 1.66, 1.59, 1.56, 1.56, 1.56], "N177–Si217": [3.17, 2.81, 2.22, 1.99, 1.96, 1.97, 1.98], "Si201–N278": [1.8, 1.88, 2.1, 2.32, 2.52, 2.52, 2.5], "Si205–N245": [1.88, 1.9, 1.94, 2.63, 3.0, 3.19, 3.16], "Si205–H293": [2.44, 2.71, 2.77, 2.51, 2.25, 1.56, 1.47], "Si213–H294": [3.08, 2.47, 2.38, 2.6, 2.65, 1.78, 1.47], "Si217–N278": [3.01, 2.33, 1.78, 1.75, 1.74, 1.74, 1.74], "Si217–H293": [2.74, 3.13, 3.39, 3.21, 3.25, 3.49, 3.48], "H293–H294": [0.75, 0.75, 0.76, 0.75, 0.76, 1.37, 2.05]}}, "r²SCAN": {"distance_along_it_angstrom": [0.0, 1.19, 2.26, 3.51, 3.94, 5.06, 6.09], "uncorrected_energy_eV": [0.0, 0.55, -0.23, -0.88, -0.89, -1.64, -2.92], "lengths_angstrom": {"H160–Si201": [2.15, 1.85, 1.67, 1.59, 1.57, 1.57, 1.57], "N177–Si217": [3.17, 2.82, 2.19, 1.98, 1.96, 1.96, 1.98], "Si201–N278": [1.8, 1.88, 2.09, 2.35, 2.51, 2.51, 2.5], "Si205–N245": [1.88, 1.9, 1.98, 2.9, 3.02, 3.21, 3.16], "Si205–H293": [2.44, 2.69, 2.76, 2.39, 2.18, 1.52, 1.47], "Si213–H294": [3.09, 2.47, 2.39, 2.67, 2.65, 1.77, 1.47], "Si217–N278": [3.02, 2.31, 1.78, 1.75, 1.74, 1.74, 1.74], "Si217–H293": [2.76, 3.15, 3.38, 3.2, 3.32, 3.54, 3.49], "H293–H294": [0.74, 0.75, 0.76, 0.76, 0.77, 1.45, 2.06]}}}, "hydrogen's_vibrations_in_r²SCAN": {"moving_atoms_with_all_others_held": ["H160", "H293", "H294"], "harmonic_modes_per_cm": {"start": [407, 468, 573, 673, 679, 783, 785, 1603, 4302], "top": [403, 438, 608, 656, 756, 831, 930, 1324, 4157], "end": [834, 846, 861, 905, 1018, 1073, 1750, 2235, 2250]}, "note": "The top's unstable mode needs atoms that are held here, so it isn't among these, and the top's zero-point term keeps a mode too many.", "zero_point_energy_to_add_eV": {"barrier": {"H": -0.011, "D": -0.007}, "reverse_barrier": {"H": -0.103, "D": -0.073}, "reaction_energy": {"H": 0.093, "D": 0.066}}}, "electrons_in_HSE06": {"gap of Al₀.₂₅Ga₀.₇₅N, eV": 3.72, "start": {"iao_charges": {"H293": -0.03, "H294": 0.02, "Si217": 1.06, "Si213": 1.06, "Si205": 1.43}, "localised orbitals over the valence edge of Al₀.₂₅Ga₀.₇₅N": [{"eV": 0.23, "spin": "both", "filling": 1.0, "largest_shares": {"Si217": 0.12, "Si213": 0.11, "N261": 0.08, "N269": 0.07}}, {"eV": 4.02, "spin": "both", "filling": 0.0, "largest_shares": {"Si213": 0.17, "Si217": 0.12, "Si201": 0.08, "N239": 0.04}}]}, "top": {"iao_charges": {"H293": -0.05, "H294": 0.01, "Si217": 1.32, "Si213": 0.78, "Si205": 1.44}, "localised orbitals over the valence edge of Al₀.₂₅Ga₀.₇₅N": [{"eV": 1.52, "spin": "both", "filling": 1.0, "largest_shares": {"Si213": 0.32, "H294": 0.09, "Si217": 0.08, "N269": 0.08}}, {"eV": 4.09, "spin": "both", "filling": 0.0, "largest_shares": {"Si217": 0.11, "Si201": 0.06, "Si213": 0.05, "H160": 0.04}}]}, "end": {"iao_charges": {"H293": -0.18, "H294": -0.16, "Si217": 1.44, "Si213": 1.25, "Si205": 1.26}}}, "ends_in_HSE06": {"start": [{"atom": "H293", "bonds_angstrom": {"H294": 0.746}}, {"atom": "H294", "bonds_angstrom": {"H293": 0.746}}, {"atom": "Si217", "bonds_angstrom": {"N289": 1.776, "N241": 1.822, "N270": 1.849}, "bond_angles_degrees": [94.7, 112.9, 116.2]}, {"atom": "Si213", "bonds_angstrom": {"N284": 1.71, "N269": 1.748, "N239": 1.823}, "bond_angles_degrees": [93.1, 106.6, 113.0]}, {"atom": "Si205", "bonds_angstrom": {"N285": 1.662, "N265": 1.812, "N269": 1.82, "N245": 1.88}, "bond_angles_degrees": [84.0, 91.2, 112.4, 118.3, 124.5, 130.6]}], "end": [{"atom": "H293", "bonds_angstrom": {"Si205": 1.474}}, {"atom": "H294", "bonds_angstrom": {"Si213": 1.473}}, {"atom": "Si217", "bonds_angstrom": {"N278": 1.744, "N270": 1.776, "N289": 1.924, "N241": 1.933, "N177": 1.976}}, {"atom": "Si213", "bonds_angstrom": {"H294": 1.473, "N284": 1.685, "N269": 1.719, "N239": 1.732}, "bond_angles_degrees": [102.4, 103.5, 108.2, 110.8, 111.7, 118.7]}, {"atom": "Si205", "bonds_angstrom": {"H293": 1.474, "N285": 1.66, "N269": 1.793, "N265": 1.817}, "bond_angles_degrees": [92.5, 98.9, 107.7, 108.4, 117.9, 130.3]}]}, "near_atoms_in_HSE06_angstrom": {"start": {"H294": [-0.17, 0.38, 0.46], "H293": [-0.67, 0.19, -0.06], "Si213": [0.93, -2.19, -0.83], "N241": [0.81, 1.49, -1.87], "N265": [-1.37, -1.61, 1.59], "N268": [1.12, 1.02, 2.11], "Si217": [1.92, 0.38, -0.94], "Si205": [-1.76, -1.99, -0.14], "H182": [-1.89, 1.82, 0.55], "N285": [-2.49, -0.72, -0.92], "Si203": [-0.81, 2.23, -1.48], "N181": [-1.35, 2.55, 0.11], "N269": [-0.66, -2.28, -1.56], "Si216": [-1.71, -0.3, 2.75], "N270": [2.99, 1.19, 0.34], "Si223": [2.05, 2.37, 1.3], "N292": [-1.71, 1.42, 2.67], "Si220": [-0.07, 1.84, 2.96], "N239": [0.6, -3.59, 0.29], "N271": [1.49, -2.45, 2.44], "N289": [3.28, -0.22, -1.91], "N177": [1.82, 3.44, -0.11], "N284": [2.18, -2.69, -1.89], "N247": [3.65, -1.62, 0.33], "Si228": [3.95, -0.02, 1.06], "Si202": [3.59, -1.83, -1.39], "H178": [2.53, 3.12, -0.79], "Si212": [3.1, -2.25, 1.9], "Si224": [-1.74, -3.11, 2.37], "N245": [-2.67, -3.46, 0.59], "Si201": [1.74, 2.4, -3.22], "N278": [3.41, 2.46, -2.54], "H160": [-0.12, 2.19, -4.37], "Si215": [3.56, 0.8, -3.21], "Si234": [0.07, -4.92, -0.66]}, "top, those over 0.1 Å from the start": {"H294": [0.0, 0.0, 0.0], "H293": [-0.59, 0.44, 0.16], "Si217": [2.25, 0.85, -1.09], "N270": [3.1, 1.3, 0.38], "H178": [2.61, 3.29, -0.7], "Si201": [1.65, 2.38, -3.35], "N278": [3.33, 2.35, -2.5], "H160": [0.08, 2.25, -4.36], "Si215": [3.57, 0.73, -3.32]}, "end, those over 0.1 Å from the start": {"H294": [1.14, -1.32, 0.08], "H293": [-0.35, 0.07, -0.11], "Si213": [0.96, -2.48, -0.81], "N241": [0.85, 1.66, -1.98], "Si217": [2.58, 1.64, -1.13], "Si205": [-1.16, -1.15, -0.24], "H182": [-1.65, 1.62, 0.58], "N285": [-2.54, -0.75, -1.08], "N181": [-1.23, 2.41, 0.12], "N269": [-0.52, -2.11, -1.61], "N270": [3.24, 1.39, 0.5], "Si223": [2.09, 2.29, 1.46], "N239": [0.67, -3.79, 0.28], "N289": [3.31, 0.01, -1.84], "N177": [1.89, 3.26, -0.22], "N284": [2.24, -2.6, -1.9], "Si202": [3.59, -1.63, -1.38], "H178": [2.7, 3.87, -0.09], "Si224": [-1.83, -3.15, 2.12], "N245": [-2.83, -3.63, 0.77], "Si201": [1.26, 2.37, -3.54], "N278": [3.49, 2.44, -2.39], "H160": [-0.06, 2.28, -4.37], "Si234": [0.07, -5.08, -0.61]}}, "other_routes_in_r²SCAN": ["Its top lies 0.00 eV over the given one's, and in it H160–Si201 also forms, N177–Si217 also forms, Si217–N278 also forms and Si205–H293 doesn't change as named.", "Its top lies 0.26 eV over the given one's, and in it Si205–N245 also breaks, Si215–N278 also breaks, N177–Si217 also forms, Si215–N238 also forms, Si217–N278 also forms and Si217–H293 doesn't change as named."], "run_times": ["r²SCAN relaxation in our DFT code (292 atoms): 58 s on 16 vCPUs (AMD EPYC).", "r²SCAN single point with a search for lower states in our DFT code, 4 runs (292 to 293 atoms): 137 to 567 s each on 16 vCPUs (AMD EPYC, AMD EPYC 9755, Intel Xeon).", "sketches of the reaction's routes from a model of springs: 6 s on 2 vCPUs (AMD EPYC).", "searches for saddles and their ends with a learned potential, and not DFT (293 atoms): 46 s on one shared H100.", "r²SCAN single point in our DFT code, 3 runs (293 atoms): 39 to 124 s each on 16 vCPUs (AMD EPYC, AMD EPYC 9R45, Intel Xeon).", "r²SCAN relaxation of a reaction's end in our DFT code, 8 runs (293 atoms): 88 to 233 s each on 16 vCPUs (AMD EPYC, Intel Xeon).", "search of the reaction's routes with the learned potential PET-MAD (293 atoms): 1,477 s on 16 vCPUs (AMD EPYC).", "r²SCAN elastic band in our DFT code, 4 runs (293 atoms): 1,076 to 6,124 s each on 16 vCPUs (AMD EPYC, Intel Xeon).", "HSE06 relaxation in our DFT code (292 atoms): 342 s on 16 vCPUs (AMD EPYC).", "HSE06 single point with a search for lower states in our DFT code (292 atoms): 37 s on one H200.", "HSE06 relaxation of a reaction's end in our DFT code, 2 runs (293 atoms): 624 to 712 s each on 16 vCPUs (AMD EPYC 9755).", "HSE06 elastic band in our DFT code (293 atoms): 3,279 s on 32 vCPUs (AMD EPYC).", "HSE06 single point with a search for lower states in our DFT code, 3 runs (293 atoms): 810 to 1,277 s each on 32 vCPUs (AMD EPYC, Intel Xeon).", "HISS single point with a search for lower states in our DFT code, 3 runs (293 atoms): 797 to 2,070 s each on 32 vCPUs (AMD EPYC, Intel Xeon).", "HISS single point with a search for lower states in our DFT code (292 atoms): 59 s on one H200.", "r²SCAN displacements of hydrogen in our DFT code, 3 runs (293 atoms): 635 to 728 s each on 16 vCPUs (Intel Xeon, Intel Xeon 6975P-C)."]}